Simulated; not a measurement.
{"formula": "Ba8Zn2In3", "space_group": "P2/m", "property": "Bader charges", "method": {"name": "r²SCAN, with Bader's analysis of the density", "program": "our DFT code", "known_error": "In our tests on over 100 crystals, our DFT code's and VASP's mean charges of an element differed by 0.01 e in the median, and by about 0.3 e at most, in perchlorates, where our DFT code's match a calculation with all the electrons."}, "notes": ["Sites are numbered by element in the order of the structure's list, and are given only where an element's atoms differ by 0.05 e or more.", "A Bader charge is not an oxidation state: in a salt it's usually smaller, and in an alloy it also counts how the atoms share the space.", "Our own script averages the atoms' charges, and gives any maximum of the density on a bond between two like atoms of a non-metal or metalloid to those atoms.", "Electrons between the atoms, as in an electride, count as an atom's unless the density has a maximum there."], "caution": "The crystal's structure or ground state is in some doubt; see the notes after the results.", "values": {"mean_charges_e": {"Ba": 0.9, "Zn": -1.34, "In": -1.5}, "charges_of_unlike_sites_e": {"Ba1": 0.97, "Ba2": 0.89, "Ba3": 0.93, "Ba4": 0.81, "In1": -1.46, "In2": -1.52}, "mean_basin_volumes_Å3": {"Ba": 37.5, "Zn": 44.5, "In": 49.7}}, "structure": {"cell": {"a": 9.408, "b": 6.05, "c": 10.378, "beta": 114.44}, "sites": [["Ba", "2m", 0.259, 0, 0.8429], ["Ba", "2m", 0.3635, 0, 0.2828], ["Ba", "2n", 0.0609, 0.5, 0.1973], ["Ba", "2n", 0.2893, 0.5, 0.6135], ["Zn", "2m", 0.1094, 0, 0.4613], ["In", "1a", 0, 0, 0], ["In", "2n", 0.3736, 0.5, 0.0538]], "relaxed_in": "r²SCAN", "starting_structure": "a calculated one from the Alexandria database"}, "ground_state": {"method": "r²SCAN", "program": "our DFT code", "energy_above_hull_meV_per_atom": 83, "magnetic_order": "antiferromagnetic"}, "notes_on_the_results": {"notes": ["The remaining notes are on the crystal's structure and ground state.", "The crystal's relaxation began in space group Cmmm with 13 atoms in the primitive cell, and didn't keep that symmetry.", "DFT often gives a metal weak moments that the real one lacks, so this one's may not be real.", "Against the structure on which the magnetic orders were first compared, the lowest one's relaxation strains the crystal by up to 2.2% and shifts atoms by up to 1.14 Å."]}, "run_times": {"this_property": ["Our DFT code, r²SCAN single point with Bader charges, 2 runs (26 atoms, 128 k-points, spin-polarised): 4.8 to 9.7 min each on 16 vCPUs (AMD EPYC)."]}}